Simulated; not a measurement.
{"material": "amorphous Hf₀.₈Al₀.₂O₁.₉ on 3C-SiC", "family": "amorphous insulators on silicon, germanium and other cubic channels", "design": {"channel": "3C-SiC", "host": "Hf", "guest": "Al", "share": 0.2, "nitrogen": 0}, "what": "one periodic stack of amorphous Hf₀.₈Al₀.₂O₁.₉ and 3C-SiC(001), with two interfaces", "formula": "Al6Hf24C60O77Si70", "method": "A stack is periodic, with two abrupt interfaces on 3C-SiC(001), and has no native oxide, interlayer, hydrogen or fixed charge. Both of the channel's faces end in Si. The insulator has just enough extra anions to take the electrons of the faces' cut bonds. The insulator was melted and quenched between the faces by the learned potential PET-MAD, with every mass set to 25 u, under restraints that keep the channel whole, its back bonds free of anions, the anions apart and the film unpolarised. Then r²SCAN relaxed it for up to about eight steps at one k-point, with the channel's inner planes held, and lined up the two sides by the potentials at their atoms. The insulator's edges are medians over 6 cells of the glass alone, which PET-MAD quenched and r²SCAN relaxed. They are from PBE0 with 1/ε∞ of exact exchange, in one snapshot of PET-MAD's zero-point and 300 K vibrations. The channel's edges are HSE06's at r²SCAN's lattice, with the valence edge raised as spin–orbit coupling raises r²SCAN's. The code is our DFT code, but for the channel's lattice and spin–orbit shift and the glass's ε∞, which are VASP's.", "check_against_measurements": {"summary": "This method failed its check, against internal photoemission from one group on 12 channels and photoemission from seven groups on silicon. Between channels, a change in the insulator's conduction edge over the channel's valence edge was 0.68 eV off (root mean square), where 0.5 was allowed and predicting no change gives 0.70. A change of insulator was 0.69 eV off for electrons, against 0.64, and 0.87 for holes, against 0.92. Without silica, both were about twice as far off as predicting no change. Against internal photoemission, the conduction edges of insulators other than silica lay 0.5 eV too low on silicon, on average, and 0.5 eV too high on germanium. Barriers for holes were 0.7 eV too high on average, and Al₂O₃'s and HfO₂'s on silicon 0.9 to 2.3 eV too high. Nine of the alloy channels weren't compared, SiGe among them. The channel's gap, which the barrier for electrons subtracts, is unchecked, as are the density, the permittivity and the bonds.", "properties": {}}, "caveats": ["The potential feels no long-range field, and it sets where the ions near the interface end up, and so the interface's dipole. Melting eight pairs again in r²SCAN moved their mean barriers by up to 0.7 eV, and the standard errors leave that out.", "A stack has a gap if r²SCAN gives it over 0.3 eV at its one k-point. The others are averaged in, and the mean is unsound if they are the majority.", "By our own rule, a cell is partly crystallised if its cations' strongest Bragg peak is over half a perfect crystal's. Glassy ones have 0.15 to 0.4 of it, and some lie between.", "The hybrid's gaps of these glasses can miss those of real films by about 2 eV either way. Silica's is 9.9 eV against a measured 8.9 (Afanas'ev and Stesmans, 2000)."], "this_stack": {"electron_barrier_ev": 3.379, "hole_barrier_ev": 0.79, "r2scan_gap_at_one_k_point_ev": 2.514}, "mean_of_all_stacks": {"electron_barrier_ev": 2.66, "hole_barrier_ev": 1.508, "percent_with_a_gap": 100.0}, "partly_crystallised": false, "strongest_bragg_peak_of_the_cations": 0.364, "mean_atom_of_the_channel_faces": {"bonds_to_insulator_anions": 2.0, "bonds_to_insulator_cations": 0.0, "bonds_along_the_face": 0.0, "share_with_under_four_bonds": 0.0}, "largest_force_left_ev_angstrom": 0.045, "quench_ps": 14.1, "structure_from_learned_potential": {"lattice_angstrom": [[8.708, 4.354, 0.0], [-4.354, 8.708, 0.0], [0.0, 0.0, 30.198]], "sites_fractional": [["Si", 0.0283, 0.9988, 0.4387], ["Si", 0.3157, 0.1038, 0.4295], ["Si", 0.1731, 0.3823, 0.4346], ["Si", 0.5226, 0.5199, 0.4346], ["Si", 0.3854, 0.7948, 0.4284], ["Si", 0.6659, 0.8958, 0.4355], ["Si", 0.5974, 0.201, 0.4313], ["Si", 0.8809, 0.295, 0.4309], ["Si", 0.8093, 0.6042, 0.4302], ["Si", 0.0966, 0.6971, 0.4306], ["C", 0.2464, 0.2492, 0.3966], ["C", 0.3488, 0.9506, 0.3944], ["C", 0.4507, 0.6497, 0.3947], ["C", 0.547, 0.3567, 0.399], ["C", 0.6448, 0.0485, 0.3969], ["C", 0.7471, 0.756, 0.3982], ["C", 0.8485, 0.449, 0.3954], ["C", 0.9494, 0.1419, 0.4004], ["C", 0.0504, 0.8523, 0.3977], ["C", 0.1489, 0.542, 0.3987], ["Si", 0.0974, 0.1971, 0.3606], ["Si", 0.1983, 0.9007, 0.3596], ["Si", 0.3001, 0.5955, 0.3608], ["Si", 0.3985, 0.3039, 0.3611], ["Si", 0.4994, 0.9996, 0.3592], ["Si", 0.6002, 0.7016, 0.3598], ["Si", 0.6973, 0.4009, 0.3601], ["Si", 0.7989, 0.0947, 0.3617], ["Si", 0.898, 0.8043, 0.3615], ["Si", 0.9993, 0.4979, 0.36], ["C", 0.15, 0.05, 0.3244], ["C", 0.45, 0.15, 0.3244], ["C", 0.35, 0.45, 0.3244], ["C", 0.65, 0.55, 0.3244], ["C", 0.55, 0.85, 0.3244], ["C", 0.85, 0.95, 0.3244], ["C", 0.75, 0.25, 0.3244], ["C", 0.05, 0.35, 0.3244], ["C", 0.95, 0.65, 0.3244], ["C", 0.25, 0.75, 0.3244], ["Si", 0.0, 0.0, 0.2884], ["Si", 0.3, 0.1, 0.2884], ["Si", 0.2, 0.4, 0.2884], ["Si", 0.5, 0.5, 0.2884], ["Si", 0.4, 0.8, 0.2884], ["Si", 0.7, 0.9, 0.2884], ["Si", 0.6, 0.2, 0.2884], ["Si", 0.9, 0.3, 0.2884], ["Si", 0.8, 0.6, 0.2884], ["Si", 0.1, 0.7, 0.2884], ["C", 0.25, 0.25, 0.2523], ["C", 0.35, 0.95, 0.2523], ["C", 0.45, 0.65, 0.2523], ["C", 0.55, 0.35, 0.2523], ["C", 0.65, 0.05, 0.2523], ["C", 0.75, 0.75, 0.2523], ["C", 0.85, 0.45, 0.2523], ["C", 0.95, 0.15, 0.2523], ["C", 0.05, 0.85, 0.2523], ["C", 0.15, 0.55, 0.2523], ["Si", 0.1, 0.2, 0.2163], ["Si", 0.2, 0.9, 0.2163], ["Si", 0.3, 0.6, 0.2163], ["Si", 0.4, 0.3, 0.2163], ["Si", 0.5, 1.0, 0.2163], ["Si", 0.6, 0.7, 0.2163], ["Si", 0.7, 0.4, 0.2163], ["Si", 0.8, 0.1, 0.2163], ["Si", 0.9, 0.8, 0.2163], ["Si", 1.0, 0.5, 0.2163], ["C", 0.15, 0.05, 0.1802], ["C", 0.45, 0.15, 0.1802], ["C", 0.35, 0.45, 0.1802], ["C", 0.65, 0.55, 0.1802], ["C", 0.55, 0.85, 0.1802], ["C", 0.85, 0.95, 0.1802], ["C", 0.75, 0.25, 0.1802], ["C", 0.05, 0.35, 0.1802], ["C", 0.95, 0.65, 0.1802], ["C", 0.25, 0.75, 0.1802], ["Si", 0.0, 0.0, 0.1442], ["Si", 0.3, 0.1, 0.1442], ["Si", 0.2, 0.4, 0.1442], ["Si", 0.5, 0.5, 0.1442], ["Si", 0.4, 0.8, 0.1442], ["Si", 0.7, 0.9, 0.1442], ["Si", 0.6, 0.2, 0.1442], ["Si", 0.9, 0.3, 0.1442], ["Si", 0.8, 0.6, 0.1442], ["Si", 0.1, 0.7, 0.1442], ["C", 0.25, 0.25, 0.1081], ["C", 0.35, 0.95, 0.1081], ["C", 0.45, 0.65, 0.1081], ["C", 0.55, 0.35, 0.1081], ["C", 0.65, 0.05, 0.1081], ["C", 0.75, 0.75, 0.1081], ["C", 0.85, 0.45, 0.1081], ["C", 0.95, 0.15, 0.1081], ["C", 0.05, 0.85, 0.1081], ["C", 0.15, 0.55, 0.1081], ["Si", 0.0977, 0.2024, 0.0727], ["Si", 0.1995, 0.9, 0.0693], ["Si", 0.3014, 0.6004, 0.0725], ["Si", 0.4014, 0.2975, 0.0741], ["Si", 0.4965, 0.996, 0.0706], ["Si", 0.5979, 0.7006, 0.0715], ["Si", 0.6993, 0.4017, 0.074], ["Si", 0.7999, 0.1019, 0.0723], ["Si", 0.903, 0.8046, 0.0708], ["Si", 0.9992, 0.5058, 0.0734], ["C", 0.145, 0.0565, 0.033], ["C", 0.4491, 0.1505, 0.0368], ["C", 0.3534, 0.4461, 0.039], ["C", 0.6527, 0.5492, 0.0374], ["C", 0.5431, 0.8457, 0.0312], ["C", 0.8526, 0.9553, 0.0331], ["C", 0.7466, 0.2549, 0.0383], ["C", 0.0475, 0.3578, 0.0384], ["C", 0.9536, 0.6537, 0.0346], ["C", 0.2527, 0.7451, 0.0324], ["Si", 0.987, 0.0396, 0.9954], ["Si", 0.2962, 0.1252, 0.0011], ["Si", 0.2018, 0.3994, 0.0057], ["Si", 0.5081, 0.48, 0.0041], ["Si", 0.4029, 0.7633, 0.9909], ["Si", 0.6987, 0.9011, 0.9999], ["Si", 0.6019, 0.1954, 0.0024], ["Si", 0.8906, 0.3244, 0.0046], ["Si", 0.798, 0.6084, 0.0015], ["Si", 0.1069, 0.6814, 0.9973], ["O", 0.0706, 0.5218, 0.8773], ["Hf", 0.1984, 0.553, 0.7889], ["O", 0.8696, 0.3902, 0.8185], ["Al", 0.3931, 0.4138, 0.7312], ["O", 0.1071, 0.1572, 0.5449], ["O", 0.75, 0.7533, 0.9753], ["O", 0.7944, 0.7005, 0.5524], ["Hf", 0.6823, 0.09, 0.6177], ["O", 0.3926, 0.7839, 0.6226], ["O", 0.2117, 0.4484, 0.725], ["Hf", 0.8162, 0.1305, 0.7145], ["O", 0.6564, 0.7991, 0.7869], ["O", 0.7381, 0.9459, 0.4795], ["O", 0.9379, 0.7558, 0.701], ["O", 0.0907, 0.7543, 0.9504], ["O", 0.654, 0.0523, 0.9757], ["O", 0.0157, 0.0716, 0.6892], ["Hf", 0.2535, 0.902, 0.8177], ["O", 0.4233, 0.54, 0.4758], ["Hf", 0.6896, 0.4374, 0.6837], ["Al", 0.4351, 0.8823, 0.5779], ["Al", 0.9597, 0.061, 0.7958], ["O", 0.043, 0.576, 0.6274], ["O", 0.5101, 0.8475, 0.7067], ["O", 0.2404, 0.7509, 0.4551], ["Hf", 0.9808, 0.6345, 0.5701], ["O", 0.015, 0.3438, 0.4604], ["Hf", 0.2177, 0.6244, 0.9021], ["Hf", 0.1038, 0.3534, 0.5319], ["O", 0.3177, 0.2176, 0.7343], ["Hf", 0.3707, 0.2251, 0.6017], ["Hf", 0.8702, 0.061, 0.8869], ["O", 0.3351, 0.042, 0.5715], ["O", 0.952, 0.6514, 0.4568], ["O", 0.1665, 0.5312, 0.9737], ["Hf", 0.7266, 0.8138, 0.7223], ["Al", 0.3557, 0.802, 0.6767], ["O", 0.9078, 0.4329, 0.5493], ["O", 0.9715, 0.2134, 0.76], ["O", 0.9882, 0.9482, 0.4885], ["O", 0.9633, 0.3834, 0.6983], ["O", 0.1725, 0.3442, 0.8181], ["O", 0.4935, 0.4104, 0.6845], ["O", 0.8853, 0.9504, 0.7537], ["O", 0.4713, 0.3458, 0.7812], ["O", 0.3265, 0.8008, 0.5369], ["Hf", 0.8084, 0.9037, 0.54], ["O", 0.2633, 0.0639, 0.8638], ["O", 0.7396, 0.2508, 0.4582], ["O", 0.2044, 0.7177, 0.694], ["O", 0.5865, 0.2726, 0.5845], ["O", 0.1375, 0.0254, 0.7764], ["Hf", 0.6932, 0.45, 0.5683], ["O", 0.6931, 0.9585, 0.8799], ["O", 0.4828, 0.1127, 0.6495], ["O", 0.789, 0.1229, 0.8218], ["O", 0.4624, 0.6095, 0.974], ["O", 0.0256, 0.846, 0.5642], ["O", 0.3341, 0.0309, 0.9605], ["O", 0.9542, 0.2427, 0.8888], ["Hf", 0.3392, 0.2073, 0.8087], ["O", 0.0061, 0.548, 0.7639], ["Hf", 0.6653, 0.3214, 0.812], ["O", 0.0118, 0.9921, 0.9433], ["O", 0.5534, 0.3391, 0.9764], ["O", 0.9289, 0.1884, 0.9773], ["O", 0.5189, 0.8394, 0.457], ["Hf", 0.0501, 0.5824, 0.6918], ["O", 0.6098, 0.9337, 0.5735], ["O", 0.3963, 0.5851, 0.7617], ["O", 0.739, 0.338, 0.7461], ["O", 0.2454, 0.3653, 0.4816], ["O", 0.4492, 0.8327, 0.8383], ["Hf", 0.3487, 0.5851, 0.5343], ["O", 0.1868, 0.0504, 0.4605], ["O", 0.6748, 0.5542, 0.4584], ["O", 0.9989, 0.9773, 0.8473], ["O", 0.2443, 0.2678, 0.9764], ["O", 0.1666, 0.7599, 0.7791], ["O", 0.3458, 0.7928, 0.9407], ["O", 0.7473, 0.2376, 0.6623], ["Hf", 0.2038, 0.9477, 0.9171], ["O", 0.2741, 0.9614, 0.6964], ["O", 0.638, 0.0723, 0.7486], ["O", 0.4549, 0.15, 0.4574], ["Al", 0.915, 0.3907, 0.761], ["O", 0.8461, 0.4634, 0.9762], ["O", 0.2228, 0.2545, 0.6448], ["Hf", 0.1304, 0.2411, 0.7012], ["Hf", 0.162, 0.9646, 0.534], ["O", 0.8357, 0.0675, 0.5769], ["O", 0.6213, 0.5031, 0.8373], ["Hf", 0.0867, 0.893, 0.7222], ["O", 0.4045, 0.0202, 0.7844], ["O", 0.7421, 0.9722, 0.6729], ["O", 0.7441, 0.5088, 0.6252], ["O", 0.1346, 0.5752, 0.5311], ["O", 0.2899, 0.3881, 0.5657], ["O", 0.7062, 0.6153, 0.7148], ["O", 0.5272, 0.1822, 0.8407], ["Al", 0.0127, 0.3685, 0.8537], ["Hf", 0.4547, 0.0535, 0.7138], ["O", 0.3286, 0.5832, 0.8466], ["Hf", 0.5144, 0.6519, 0.8119], ["Hf", 0.6064, 0.9838, 0.8214], ["O", 0.1823, 0.7984, 0.8722], ["O", 0.5293, 0.5606, 0.5608]]}, "structure_after_r2scan": {"lattice_angstrom": [[8.708, 4.354, 0.0], [-4.354, 8.708, 0.0], [0.0, 0.0, 30.198]], "sites_fractional": [["Si", 0.034, 0.9965, 0.4401], ["Si", 0.3191, 0.105, 0.4287], ["Si", 0.1751, 0.3806, 0.4349], ["Si", 0.5239, 0.5194, 0.4357], ["Si", 0.3895, 0.796, 0.4289], ["Si", 0.6738, 0.8946, 0.4357], ["Si", 0.601, 0.201, 0.431], ["Si", 0.8859, 0.2947, 0.4307], ["Si", 0.8123, 0.6037, 0.4298], ["Si", 0.1006, 0.6976, 0.4308], ["C", 0.2484, 0.2495, 0.3959], ["C", 0.3514, 0.9504, 0.3942], ["C", 0.4518, 0.649, 0.3954], ["C", 0.5485, 0.3569, 0.399], ["C", 0.6483, 0.0478, 0.3971], ["C", 0.7498, 0.7549, 0.3976], ["C", 0.8507, 0.4484, 0.3951], ["C", 0.9523, 0.1402, 0.4007], ["C", 0.0528, 0.8521, 0.3978], ["C", 0.1517, 0.542, 0.3989], ["Si", 0.0988, 0.1967, 0.3609], ["Si", 0.2, 0.9011, 0.36], ["Si", 0.3013, 0.5957, 0.3613], ["Si", 0.3997, 0.3042, 0.3612], ["Si", 0.5015, 0.9995, 0.3596], ["Si", 0.6012, 0.7014, 0.3602], ["Si", 0.6985, 0.4015, 0.3605], ["Si", 0.8011, 0.0946, 0.3621], ["Si", 0.8999, 0.8044, 0.3616], ["Si", 0.0011, 0.498, 0.3603], ["C", 0.15, 0.05, 0.3244], ["C", 0.45, 0.15, 0.3244], ["C", 0.35, 0.45, 0.3244], ["C", 0.65, 0.55, 0.3244], ["C", 0.55, 0.85, 0.3244], ["C", 0.85, 0.95, 0.3244], ["C", 0.75, 0.25, 0.3244], ["C", 0.05, 0.35, 0.3244], ["C", 0.95, 0.65, 0.3244], ["C", 0.25, 0.75, 0.3244], ["Si", 0.0, 0.0, 0.2884], ["Si", 0.3, 0.1, 0.2884], ["Si", 0.2, 0.4, 0.2884], ["Si", 0.5, 0.5, 0.2884], ["Si", 0.4, 0.8, 0.2884], ["Si", 0.7, 0.9, 0.2884], ["Si", 0.6, 0.2, 0.2884], ["Si", 0.9, 0.3, 0.2884], ["Si", 0.8, 0.6, 0.2884], ["Si", 0.1, 0.7, 0.2884], ["C", 0.25, 0.25, 0.2523], ["C", 0.35, 0.95, 0.2523], ["C", 0.45, 0.65, 0.2523], ["C", 0.55, 0.35, 0.2523], ["C", 0.65, 0.05, 0.2523], ["C", 0.75, 0.75, 0.2523], ["C", 0.85, 0.45, 0.2523], ["C", 0.95, 0.15, 0.2523], ["C", 0.05, 0.85, 0.2523], ["C", 0.15, 0.55, 0.2523], ["Si", 0.1, 0.2, 0.2163], ["Si", 0.2, 0.9, 0.2163], ["Si", 0.3, 0.6, 0.2163], ["Si", 0.4, 0.3, 0.2163], ["Si", 0.5, 1.0, 0.2163], ["Si", 0.6, 0.7, 0.2163], ["Si", 0.7, 0.4, 0.2163], ["Si", 0.8, 0.1, 0.2163], ["Si", 0.9, 0.8, 0.2163], ["Si", 1.0, 0.5, 0.2163], ["C", 0.15, 0.05, 0.1802], ["C", 0.45, 0.15, 0.1802], ["C", 0.35, 0.45, 0.1802], ["C", 0.65, 0.55, 0.1802], ["C", 0.55, 0.85, 0.1802], ["C", 0.85, 0.95, 0.1802], ["C", 0.75, 0.25, 0.1802], ["C", 0.05, 0.35, 0.1802], ["C", 0.95, 0.65, 0.1802], ["C", 0.25, 0.75, 0.1802], ["Si", 0.0, 0.0, 0.1442], ["Si", 0.3, 0.1, 0.1442], ["Si", 0.2, 0.4, 0.1442], ["Si", 0.5, 0.5, 0.1442], ["Si", 0.4, 0.8, 0.1442], ["Si", 0.7, 0.9, 0.1442], ["Si", 0.6, 0.2, 0.1442], ["Si", 0.9, 0.3, 0.1442], ["Si", 0.8, 0.6, 0.1442], ["Si", 0.1, 0.7, 0.1442], ["C", 0.25, 0.25, 0.1081], ["C", 0.35, 0.95, 0.1081], ["C", 0.45, 0.65, 0.1081], ["C", 0.55, 0.35, 0.1081], ["C", 0.65, 0.05, 0.1081], ["C", 0.75, 0.75, 0.1081], ["C", 0.85, 0.45, 0.1081], ["C", 0.95, 0.15, 0.1081], ["C", 0.05, 0.85, 0.1081], ["C", 0.15, 0.55, 0.1081], ["Si", 0.0977, 0.2023, 0.0729], ["Si", 0.1999, 0.8997, 0.0693], ["Si", 0.3013, 0.6006, 0.0721], ["Si", 0.401, 0.2972, 0.0739], ["Si", 0.4968, 0.9959, 0.0705], ["Si", 0.5983, 0.6998, 0.0713], ["Si", 0.6992, 0.4012, 0.0736], ["Si", 0.7999, 0.1017, 0.072], ["Si", 0.9035, 0.8034, 0.0703], ["Si", 0.9995, 0.5053, 0.0726], ["C", 0.1454, 0.057, 0.0344], ["C", 0.4479, 0.1496, 0.0369], ["C", 0.3526, 0.4456, 0.0392], ["C", 0.6516, 0.5486, 0.0369], ["C", 0.5449, 0.8448, 0.0316], ["C", 0.8525, 0.9544, 0.0334], ["C", 0.7462, 0.2541, 0.0381], ["C", 0.0463, 0.3555, 0.038], ["C", 0.9551, 0.6537, 0.0332], ["C", 0.2533, 0.7457, 0.0318], ["Si", 0.9905, 0.0368, 0.9974], ["Si", 0.2943, 0.1235, 0.0009], ["Si", 0.2014, 0.3982, 0.0057], ["Si", 0.5061, 0.4785, 0.0039], ["Si", 0.4069, 0.7658, 0.9917], ["Si", 0.6994, 0.9004, 0.9994], ["Si", 0.6001, 0.1945, 0.0026], ["Si", 0.89, 0.321, 0.0037], ["Si", 0.7981, 0.6066, 0.001], ["Si", 0.1102, 0.6814, 0.9947], ["O", 0.1373, 0.5273, 0.8671], ["Hf", 0.2528, 0.5392, 0.7978], ["O", 0.925, 0.3773, 0.8212], ["Al", 0.4596, 0.4241, 0.7374], ["O", 0.1459, 0.1479, 0.5463], ["O", 0.7493, 0.7514, 0.9755], ["O", 0.8369, 0.6967, 0.5538], ["Hf", 0.7368, 0.0736, 0.6229], ["O", 0.4429, 0.766, 0.6228], ["O", 0.2771, 0.4318, 0.7337], ["Hf", 0.8807, 0.1168, 0.7187], ["O", 0.719, 0.7836, 0.7919], ["O", 0.7541, 0.9341, 0.4793], ["O", 0.003, 0.7484, 0.7082], ["O", 0.1098, 0.7502, 0.9466], ["O", 0.6511, 0.0516, 0.9767], ["O", 0.0822, 0.0596, 0.6951], ["Hf", 0.3316, 0.8783, 0.8208], ["O", 0.4293, 0.5386, 0.4784], ["Hf", 0.752, 0.425, 0.6868], ["Al", 0.4751, 0.8771, 0.5799], ["Al", 0.0231, 0.0506, 0.8033], ["O", 0.0749, 0.575, 0.6338], ["O", 0.5748, 0.8283, 0.7078], ["O", 0.2437, 0.7541, 0.4557], ["Hf", 0.0191, 0.6294, 0.5753], ["O", 0.0201, 0.3433, 0.4593], ["Hf", 0.2695, 0.6228, 0.9053], ["Hf", 0.148, 0.3464, 0.5367], ["O", 0.3706, 0.1842, 0.739], ["Hf", 0.424, 0.2119, 0.6047], ["Hf", 0.9077, 0.0801, 0.8945], ["O", 0.3724, 0.0332, 0.575], ["O", 0.9557, 0.6501, 0.4562], ["O", 0.1674, 0.5281, 0.9732], ["Hf", 0.7908, 0.8003, 0.7276], ["Al", 0.418, 0.782, 0.6785], ["O", 0.9514, 0.4254, 0.5532], ["O", 0.0344, 0.2002, 0.7654], ["O", 0.0049, 0.9417, 0.4904], ["O", 0.0248, 0.3713, 0.7029], ["O", 0.2319, 0.324, 0.8234], ["O", 0.555, 0.409, 0.69], ["O", 0.9489, 0.94, 0.7607], ["O", 0.527, 0.3302, 0.7832], ["O", 0.3684, 0.7966, 0.538], ["Hf", 0.84, 0.8959, 0.5395], ["O", 0.3214, 0.0452, 0.8635], ["O", 0.7436, 0.25, 0.4577], ["O", 0.2707, 0.693, 0.6963], ["O", 0.6362, 0.2569, 0.5884], ["O", 0.199, 0.0065, 0.7849], ["Hf", 0.74, 0.4316, 0.5712], ["O", 0.7439, 0.9602, 0.8869], ["O", 0.5369, 0.0962, 0.6527], ["O", 0.8482, 0.1143, 0.8266], ["O", 0.4553, 0.6051, 0.9729], ["O", 0.0693, 0.8371, 0.5655], ["O", 0.3268, 0.0301, 0.9602], ["O", 0.0072, 0.2574, 0.8962], ["Hf", 0.3919, 0.1863, 0.8102], ["O", 0.067, 0.5332, 0.7689], ["Hf", 0.7207, 0.3052, 0.814], ["O", 0.026, 0.9853, 0.9474], ["O", 0.5523, 0.338, 0.9766], ["O", 0.9238, 0.1818, 0.9763], ["O", 0.5248, 0.8419, 0.4563], ["Hf", 0.1089, 0.5735, 0.6976], ["O", 0.6494, 0.928, 0.5757], ["O", 0.4609, 0.5814, 0.7701], ["O", 0.7993, 0.3211, 0.7488], ["O", 0.2547, 0.3579, 0.4803], ["O", 0.5207, 0.82, 0.8462], ["Hf", 0.392, 0.5824, 0.5406], ["O", 0.1927, 0.0515, 0.46], ["O", 0.6777, 0.5549, 0.4575], ["O", 0.0541, 0.9918, 0.8607], ["O", 0.2454, 0.2673, 0.9769], ["O", 0.2329, 0.7443, 0.7816], ["O", 0.3659, 0.8001, 0.9406], ["O", 0.807, 0.2233, 0.6657], ["Hf", 0.2111, 0.9455, 0.9127], ["O", 0.3373, 0.9369, 0.7003], ["O", 0.7017, 0.054, 0.7516], ["O", 0.4586, 0.15, 0.4566], ["Al", 0.9741, 0.3768, 0.7646], ["O", 0.8451, 0.4608, 0.9759], ["O", 0.2835, 0.2508, 0.6492], ["Hf", 0.1944, 0.2324, 0.706], ["Hf", 0.1975, 0.9569, 0.5347], ["O", 0.88, 0.0534, 0.5783], ["O", 0.6818, 0.4819, 0.8428], ["Hf", 0.1521, 0.8812, 0.7286], ["O", 0.4733, 0.9972, 0.7872], ["O", 0.8069, 0.9577, 0.6767], ["O", 0.7861, 0.5004, 0.6272], ["O", 0.1787, 0.5663, 0.5395], ["O", 0.3389, 0.3715, 0.5669], ["O", 0.78, 0.5999, 0.7189], ["O", 0.5843, 0.1664, 0.8423], ["Al", 0.0688, 0.3639, 0.8558], ["Hf", 0.5159, 0.034, 0.7175], ["O", 0.3969, 0.5785, 0.8549], ["Hf", 0.5813, 0.6374, 0.82], ["Hf", 0.6676, 0.9709, 0.8262], ["O", 0.2274, 0.7865, 0.871], ["O", 0.58, 0.5415, 0.5576]]}, "definitions": "The barrier for holes is the channel's valence edge less the insulator's, and that for electrons is the insulator's conduction edge less the channel's. By our own rule, the glass's valence edge passes over one filled level for every 20 anions, which in oxides usually puts it 0.2 to 0.7 eV under the highest, and with nitrogen can put it further. Its conduction edge passes over up to as many empty levels that are spread over fewer than ten atoms.", "run_times": ["r²SCAN and HSE06 on the channel's crystal in our DFT code (8 atoms): 9 s on 16 vCPUs (AMD EPYC).", "melt, quench and vibrations of the glass with PET-MAD, 6 runs (116 atoms): 1,861 to 2,797 s each on 4 vCPUs (AMD EPYC).", "r²SCAN relaxation of the glass in our DFT code, 6 runs (116 atoms): 190 to 754 s each on 16 vCPUs (AMD EPYC, Intel Xeon).", "levels of the glass in our DFT code, once with HSE06 and twice with dielectric-dependent PBE0, 6 runs (116 atoms): 586 to 992 s each on 16 vCPUs (AMD EPYC, Intel Xeon).", "melt and quench of the insulator on the channel with PET-MAD, 10 runs (237 atoms): 567 to 1,120 s each on 16 vCPUs (AMD EPYC, Intel Xeon).", "r²SCAN relaxation of the stack in our DFT code, 10 runs (237 atoms): 98 to 261 s each on 16 vCPUs (AMD EPYC, Intel Xeon)."]}